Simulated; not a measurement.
{"formula": "SrCr2SnO6", "space_group": "R3", "property": "dielectric response", "method": {"name": "r²SCAN+U (U = 1 eV on Cr) finite displacements for the vibrations and the Born charges, by forces and Berry phases, and HSE06 perturbation theory for the electronic permittivity, at 0 K, in its magnetic order", "program": "dft", "known_error": "In our tests of this method on magnetic insulators in which HSE06 gave a value, most of them with a U, the electronic permittivity was typically 5% from the measured one (12 crystals, whose mean errors reached 10%), and the static one typically 7% (15, many measured at room temperature, whose mean errors reached 21%)."}, "notes": ["Perturbation theory here doesn't take r²SCAN with spin, so the electronic permittivity is HSE06's, on the same structure.", "The indices and the reflectance, at normal incidence, hold well below the gap and above the vibrations, and the polarisability is by Clausius and Mossotti's relation. A single permittivity is a mean over directions, and the single index and the reflectance follow from the mean electronic permittivity. The principal indices are listed lowest first, and the birefringence is their spread.", "Tensors have x along a and y in the plane of a and b, and a Born tensor is that of the atom at its site's listed position, with a row for each direction of the field. An element's sites are numbered in the structure's order.", "The listed frequencies are harmonic, at Γ and transverse, with each degenerate set given once. Stability away from Γ wasn't calculated.", "The static permittivity is for a cell that keeps its shape, so it leaves out any part from a piezoelectric strain.", "The values leave out spin–orbit coupling.", "The remaining notes are on the crystal's structure and ground state.", "In our tests on oxides, the gap in r²SCAN with a U missed measured ones by 0.5 eV on average, and was about as often too wide as too narrow.", "r²SCAN+U can choose the wrong magnetic order, or give one to a crystal that really has none."], "structure": {"cell": {"a": 5.349, "c": 13.913}, "sites": [["Sr", "3a", 0, 0, 0], ["Cr", "3a", 0, 0, 0.2347], ["Cr", "3a", 0, 0, 0.7384], ["Sn", "3a", 0, 0, 0.5318], ["O", "9b", 0.0336, 0.3331, 0.8151], ["O", "9b", 0.1134, 0.7613, 0.3072]], "relaxed_in": "r²SCAN+U (U = 1 eV on Cr)", "starting_structure": "a calculated one from the Alexandria database"}, "values": {"static_permittivity": 12.1, "electronic_permittivity": 4.54, "ionic_permittivity": 7.56, "refractive_index": 2.13, "principal_refractive_indices": [2.095, 2.147, 2.147], "birefringence": 0.052, "reflectance_below_the_gap": 0.13, "electronic_polarisability_Å3_per_formula_unit": 14.8, "static_permittivity_tensor": [[11.2, 0, 0], [0, 11.2, 0], [0, 0, 13.8]], "electronic_permittivity_tensor": [[4.61, 0, 0], [0, 4.61, 0], [0, 0, 4.39]], "born_charges_e": [{"site": "Sr", "mean": 2.58, "tensor": [[2.71, 0.06, 0], [-0.06, 2.71, 0], [0, 0, 2.33]]}, {"site": "Cr1", "mean": 3.36, "tensor": [[3.63, -0.16, 0], [0.16, 3.63, 0], [0, 0, 2.84]]}, {"site": "Cr2", "mean": 3.51, "tensor": [[3.14, 0.06, 0], [-0.06, 3.14, 0], [0, 0, 4.25]]}, {"site": "Sn", "mean": 3.99, "tensor": [[4.11, 0.14, 0], [-0.14, 4.11, 0], [0, 0, 3.75]]}, {"site": "O1", "mean": -2.16, "tensor": [[-1.96, 0.01, 0.26], [0.04, -2.44, -0.68], [0.5, -0.8, -2.09]]}, {"site": "O2", "mean": -2.32, "tensor": [[-2.69, 0.49, -0.68], [0.53, -1.97, 0.53], [-0.65, 0.57, -2.3]]}], "infrared_active_frequencies_cm-1": [129, 184, 211, 236, 278, 332, 335, 364, 372, 376, 442, 451, 465, 468, 555, 585, 598, 700], "permittivity_that_each_adds": [0.62, 0.28, 0.49, 0.39, 0.02, 0.27, 0.54, 0.01, 0.13, 0.58, 0.99, 1.81, 0.27, 0.52, 0.41, 0.13, 0.07, 0.02], "other_optical_frequencies_cm-1": [], "highest_polar_longitudinal_frequency_cm-1": 729}, "ground_state": {"method": "r²SCAN+U", "program": "dft", "energy_above_hull_meV_per_atom": 97, "magnetic_order": "antiferromagnetic"}, "notes_on_the_results": {"notes": ["Of the 7.56 that the ions add to the mean permittivity, 1.81 comes from the vibration at 451 cm⁻¹ (kinetic energy 84% O and 12% Cr), 0.99 from that at 442 cm⁻¹ (82% O and 16% Cr) and 0.62 from that at 129 cm⁻¹ (76% Sr and 12% Sn). The polar vibrations' mean frequency, weighted by what each adds and taken over inverse squares, is 281 cm⁻¹.", "The lowest optical vibration's kinetic energy is 76% Sr and 12% Sn, and the highest one's 99% O.", "For comparison, the crystal was relaxed again and calculated wholly in PBEsol, with a U of 2.8 eV on Cr. Its volume there is 0.8% smaller. Its gap on the k-mesh is then 1.86 eV. That gives a mean electronic permittivity of 5.59 and a static one of 13.3, with the lowest vibration at 126 cm⁻¹. That relaxation, and any run in PBEsol with phonons or Berry phases, count in this record's times, but not in its values."]}, "run_times": {"this_property": ["r²SCAN+U finite-difference Γ-point phonons with their ground state (20 atoms, 64 k-points, spin-polarised): 3.0 min on 16 vCPUs (AMD EPYC).", "r²SCAN+U single point with Berry-phase polarisation, 21 runs (20 atoms, 6×6×6 k-mesh, spin-polarised): 20 s to 2.0 min each on 16 vCPUs (Intel Xeon), summing to 25 min.", "HSE06 single point (20 atoms, 25 k-points, spin-polarised): 47 s on 16 vCPUs (Intel Xeon).", "HSE06 DFPT permittivity and Born charges with their ground state (20 atoms, 25 k-points, further k-points of its own for the field's response, spin-polarised): 3.7 min on 32 vCPUs (Intel Xeon).", "PBEsol+U single point (20 atoms, 49 k-points, spin-polarised): 13 s on 4 vCPUs (AMD EPYC).", "PBEsol+U single point (20 atoms, 196 k-points, spin-polarised): 12 s on 16 vCPUs (AMD EPYC).", "PBEsol+U relaxation (20 atoms, 49 k-points, spin-polarised, 6 steps): 13 s on 16 vCPUs (AMD EPYC).", "PBEsol+U single point with band energies, 2 runs (20 atoms, 196 k-points, spin-polarised): 15 s (bands at 10 k-points) and 22 s (bands at 47 k-points) on 16 vCPUs (AMD EPYC).", "PBEsol+U DFPT Γ-point phonons, permittivity and Born charges with their ground state (20 atoms, 64 k-points, further k-points of its own for the field's response, spin-polarised): 3.4 min on 16 vCPUs (Intel Xeon).", "Together these used 11 vCPU-hours."]}}